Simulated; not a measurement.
{"kind": "the pinning of a ferroelectric domain wall by a point defect", "material": "AlN", "phase": "wurtzite (P6₃mc), whose non-polar parent has flat hexagonal layers. That phase is assumed, and needn't be the stable one, nor switch in practice", "condition": "a bulk crystal strained across its polar axis, by +2% in both directions, with c relaxed, as in a film", "wall": "180° wall on (10-10), the zigzag inversion boundary IDB*", "defect": "O in place of N, with a charge of +1", "site": "at (0.667, 0.333, 0) of the non-polar parent's cell", "method": "Plane-wave PAW DFT at 0 K, with no applied field and no zero-point energy, in our DFT code, whose builds are named with the runs below. The main method is r²SCAN+rVV10, on whose forces the structures were relaxed. The periodic cell has 216 sites and two walls, and is 25 Å long. Its vectors are held at the clean cell's, midway through a step. The defect repeats every 9.5 Å along the wall, one to 93 Å², and every energy is for that area. A uniform background balances its charge, with no correction. Its images make a charged sheet, whose field can attract a wall that is more polarisable than a domain. One wall was put at 4 places, 2.7 Å apart. At each, the defect began on its own site, wherever the switching had carried that, and its diffusion wasn't searched. Deep in a domain the defect lies 7.3 Å or more from either wall. Each time DFT relaxed it, the learned potential PET-MAD then relaxed 11 shaken copies, and DFT tried the lowest other forms that it found, and those from the wall's other places, if any. A wall's stated distance leaves out any slide or lean of under a fifth of a step. At its lowest place, the host's moves and any empty site count from a clean cell whose wall lies only about there, which can shift them by 0.1 Å or more. A climbing elastic band joins each place to the next. It began on the clean wall's path, and on another too where PET-MAD found a lower one from other orders of the moving rows. The wall was held flat, so that all the rows of atoms in one plane reverse together, and PET-MAD proposed the band's steps. A wall that moves row by row meets lower barriers. The values in r²SCAN, PBEsol, LDA and HSE06 are single points on the main method's structures, stretched to each one's own lattice, which tend to agree better than separate relaxations would. Our DFT code's energies are on a shifted 2×2×1 k-mesh, at a cutoff of 540 eV (510 in HSE06). Its search for lower electronic states was on for each of those points, which were closed shells, without spin.", "numerical_checks": "For 55 cases in AlN, GaN and ZnO, a cell of 1.5 or 2 times the area, with longer columns, changed 54 bindings by 0.012 eV on average (7% of their mean size, and 0.15 eV at most, though some under 0.04 eV rose by half or more), and one by 0.22 eV, or 46% (GaN's N vacancy with a charge of +3, which took another form in the wider cell). But the barrier through the defect, less the clean wall's, fell in 46 of the 47 that have one, on average by about 100% of its mean size, and in nine enough to change its sign. For three defects in PbTiO₃, at 2.25 times the area, those two changes were 27% and 87%. For six at HfO₂'s Pbca wall, at twice the area, they were 7% and 104%, and for a charged vacancy the second changed sign. At another of HfO₂'s (010) walls three bindings fell by 8 to 38%, most for a charged vacancy that had held the wall partway through a step. So barriers, and such bindings, hold only for the cell that is named. Other walls of fluorites, and the niobates, hadn't been compared so. In 16 cases VASP's bindings on the same structures differed by 4% on average. Three times as many shaken copies changed none of 15 defects in AlN, HfO₂ and PbTiO₃ by over 1 meV, but shakes can miss a lower form altogether. Only fluorites can have had such starts, and the method says if they did. ", "series": ["The 180° wall on (10-10), the zigzag inversion boundary IDB*, in AlN, a bulk crystal strained across its polar axis, by +2% in both directions, with c relaxed, as in a film, with a defect at (0.667, 0.333, 0) of the non-polar parent's cell, in a supercell of 216 sites, changing the defect", "The 180° wall on (10-10), the zigzag inversion boundary IDB*, in AlN, with O in place of N, with a charge of +1, at (0.667, 0.333, 0) of the non-polar parent's cell, changing the biaxial strain"], "lab_check": "No measured barrier or binding energy was found, nor any directly measured wall energy, so those are unchecked. The main method met five of six marks on walls' structure and gap, which were set beforehand. At GaN's (10-10) wall one domain's Ga layers lie 7.5 pm along c from the other's N layers, against a measured 8 ± 1 (7% less), and the wall expands by 4.7 pm, against 0 ± 4, which is the miss (1.7% of the planes' spacing; Labat et al., doi:10.1021/acsnano.5b03857). That plane is lower than (11-20), as is seen. The gap there is unchanged within 0.4%, where luminescence suggests a fall of 0.55% (arXiv:1607.04036). That met its mark only barely, so small changes of a gap shouldn't be trusted. In GaN with 31% Sc, the steps between facing columns are 2% larger for the metals, and 15% smaller for N, than those imaged in a film that its authors modelled at that share (arXiv:2312.08645).", "frame": "The wall lies in the xy plane, with the domain A above it and B below, and a step moves it upwards, so that B grows. From the non-polar parent, A's cations are shifted against its anions towards +x, and B's towards −x, and at a 90° wall both towards +z as well. A row is a line of atoms along x.", "meanings": "The binding energy is how far the lowest of the wall's places lies below the defect deep in the domain that it prefers. It's about zero or negative for a defect that repels the wall. The highest climb is the largest rise from any place to a later one as the wall passes, where steps beyond those calculated are taken to have the clean barrier.", "binding_energy_eV": {"r²SCAN+rVV10": 0.116, "r²SCAN": 0.116, "PBEsol": 0.113, "LDA": 0.114, "HSE06": 0.12}, "energy_deep_in_B_less_that_deep_in_A_eV": {"r²SCAN+rVV10": 0.0, "r²SCAN": 0.0, "PBEsol": 0.0, "LDA": 0.0, "HSE06": 0.0}, "clean_wall's_barrier_eV": {"r²SCAN+rVV10": 2.525, "r²SCAN": 2.541, "PBEsol": 2.288, "LDA": 2.367, "HSE06": 2.491}, "barrier_of_the_step_through_the_defect_upwards_and_downwards_eV": {"r²SCAN+rVV10": [2.362, 2.542], "r²SCAN": [2.382, 2.562], "PBEsol": [2.129, 2.297], "LDA": [2.201, 2.37], "HSE06": [2.332, 2.514]}, "highest_climb_to_pass_the_defect_upwards_and_downwards_eV": {"r²SCAN+rVV10": [2.66, 2.645], "r²SCAN": [2.677, 2.662], "PBEsol": [2.412, 2.404], "LDA": [2.49, 2.484], "HSE06": [2.628, 2.615]}, "agreement": "The methods agree on the sign of the defect's binding energy to the wall, and span 6% of the largest value. The methods agree on the sign of the barrier of the step through the defect, as the mean of its two directions, less the clean wall's, and span 17% of the largest value. The methods agree on the sign of the highest climb to pass the defect, in the harder direction, less the clean wall's barrier, and span 10% of the largest value.", "as_the_wall_passes": {"states": ["defect deep in A", "wall 4.6 Å below the defect", "top of band 1", "wall 1.8 Å below the defect", "top of band 2", "wall 0.9 Å above the defect", "top of band 3", "wall 3.7 Å above the defect", "defect deep in B"], "energies_eV": {"r²SCAN+rVV10": [0.0, 0.011, 2.529, 0.063, 2.425, -0.116, 2.543, -0.03, 0.0], "r²SCAN": [0.0, 0.011, 2.545, 0.064, 2.446, -0.116, 2.561, -0.03, 0.0], "PBEsol": [0.0, 0.009, 2.291, 0.055, 2.184, -0.113, 2.299, -0.026, 0.0], "LDA": [0.0, 0.01, 2.37, 0.055, 2.256, -0.114, 2.376, -0.026, 0.0], "HSE06": [0.0, 0.01, 2.495, 0.061, 2.393, -0.12, 2.507, -0.029, 0.0]}}, "in_r²SCAN+rVV10": {"clean_wall_energy_mJ_per_m2": 232, "single_domain": {"lattice_Å": {"a": 3.166, "c": 4.914}, "tensile_stress_GPa": {"a": 9.0, "c": 0.0}, "change_of_polarisation_as_the_wall_passes_by_Berry_phases_µC_per_cm2": 251.0}, "deep_in_A": {"O in place of N": {"distances_to_the_nearest_counter_ions_Å": [1.96, 1.98, 1.98, 1.99, 3.06], "Bader_charge": -1.8}, "furthest_move_of_a_host_atom": "Al, by 0.08 Å"}, "deep_in_B": {"O in place of N": {"distances_to_the_nearest_counter_ions_Å": [1.96, 1.98, 1.98, 1.99, 3.06], "Bader_charge": -1.8}, "furthest_move_of_a_host_atom": "Al, by 0.08 Å"}, "at_the_lowest_of_the_wall's_places": {"O in place of N": {"distances_to_the_nearest_counter_ions_Å": [1.95, 1.95, 1.98, 2.01, 3.06], "Bader_charge": -1.79}, "furthest_move_of_a_host_atom": "Al, by 0.12 Å"}}, "from_the_last_filled_level_to_the_first_empty_one_on_the_k-mesh_deep_in_A_deep_in_B_and_at_the_lowest_place_eV": {"about": "The charged sheet bends the bands across this cell, which can narrow these by 1 eV or more, and in a squat cell its images can widen them. So they're neither the crystal's gap nor a lone defect's level.", "r²SCAN+rVV10": [4.74, 4.74, 4.68], "HSE06": [5.49, 5.49, 5.44], "with_the_walls_and_no_defect": {"r²SCAN+rVV10": 5.14, "HSE06": 5.9}}, "structure_in_r²SCAN+rVV10": {"about": "The atoms within 3.9 Å of the defect at the lowest of the wall's places, in Å from it.", "atoms": ["O 0.000 0.000 0.000", "Al -0.582 -1.629 -0.906", "Al -0.582 1.629 -0.906", "Al 0.084 0.000 1.980", "Al 2.014 0.000 0.021", "N 1.972 0.000 1.894", "N 2.424 -1.580 -0.879", "N 2.424 1.581 -0.879", "N -2.456 -1.564 -0.870", "N -2.456 1.564 -0.870", "Al -3.063 0.000 0.005", "N -0.017 1.573 -2.696", "N -0.017 -1.573 -2.697", "N -0.028 -3.155 0.017", "N -0.027 3.155 0.017", "N -0.481 -1.578 2.793", "N -0.481 1.579 2.793", "N -2.916 0.000 1.898", "Al 1.886 -1.582 -2.727", "Al 1.886 1.582 -2.727", "Al -0.578 0.000 -3.636", "Al 1.904 -3.173 0.015", "Al 1.905 3.173 0.015", "Al 0.068 -3.172 1.929", "Al 0.068 3.173 1.929"]}, "run_times": ["r²SCAN+rVV10 relaxation of the unit cell in our DFT code, with starts or steps proposed by the learned potential PET-MAD, and its Berry phases, 2 runs (4 atoms): 26 to 32 s each on 8 vCPUs (AMD EPYC).", "r²SCAN+rVV10 relaxations and elastic bands of a clean wall in our DFT code, with starts or steps proposed by the learned potential PET-MAD (36 atoms): 250 s on 8 vCPUs (AMD EPYC).", "r²SCAN+rVV10 single points in our DFT code, with a search for lower electronic states (36 atoms): 34 s on 8 vCPUs (AMD EPYC).", "r²SCAN+rVV10 relaxations and elastic bands of the clean wall in the defect's cell, in our DFT code, with starts or steps proposed by the learned potential PET-MAD (216 atoms): 1,580 s on 16 vCPUs (AMD EPYC).", "r²SCAN+rVV10 relaxations of the defect with the wall at one place, in our DFT code, with starts or steps proposed by the learned potential PET-MAD, 6 runs (216 atoms): 118 to 298 s each on 16 vCPUs (AMD EPYC, Intel Xeon).", "r²SCAN+rVV10 relaxations in our DFT code, where the defect's forms at the wall's places differed, from each other's: 5 s on 16 vCPUs (AMD EPYC).", "r²SCAN+rVV10 elastic bands of one step of the wall, in our DFT code, with starts or steps proposed by the learned potential PET-MAD, 3 runs (216 atoms): 633 to 2,295 s each on 16 vCPUs (AMD EPYC, Intel Xeon).", "r²SCAN+rVV10 single points in our DFT code, with a search for lower electronic states, 2 runs (216 atoms): 282 to 1,141 s each on 16 vCPUs (AMD EPYC, Intel Xeon).", "r²SCAN relaxation of the unit cell in our DFT code, with starts or steps proposed by the learned potential PET-MAD, and its Berry phases, 2 runs (4 atoms): 22 to 35 s each on 8 vCPUs (AMD EPYC).", "r²SCAN single points in our DFT code, with a search for lower electronic states, 2 runs (216 atoms): 124 to 659 s each on 16 vCPUs (AMD EPYC, Intel Xeon).", "PBEsol relaxation of the unit cell in our DFT code, with starts or steps proposed by the learned potential PET-MAD, and its Berry phases, 2 runs (4 atoms): 20 to 24 s each on 8 vCPUs (AMD EPYC).", "PBEsol single points in our DFT code, with a search for lower electronic states, 2 runs (216 atoms): 152 to 560 s each on 16 vCPUs (AMD EPYC, Intel Xeon).", "LDA relaxation of the unit cell in our DFT code, with starts or steps proposed by the learned potential PET-MAD, and its Berry phases, 2 runs (4 atoms): 17 to 24 s each on 8 vCPUs (AMD EPYC).", "LDA single points in our DFT code, with a search for lower electronic states, 2 runs (216 atoms): 189 to 441 s each on 16 vCPUs (Intel Xeon).", "HSE06 relaxation of the unit cell in our DFT code, with starts or steps proposed by the learned potential PET-MAD, 2 runs (4 atoms): 19 to 27 s each on 8 vCPUs (AMD EPYC).", "HSE06 single points in our DFT code, with a search for lower electronic states, 2 runs (216 atoms): 5,883 to 7,513 s each on 16 vCPUs (Intel Xeon)."]}